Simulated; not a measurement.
{"formula": "La3ZnAl2", "space_group": "P4/mmm", "property": "orbital make-up of the electronic states", "method": {"name": "r²SCAN, with Löwdin's projections of the states", "program": "our DFT code", "known_error": "In our tests on 61 crystals, our DFT code and VASP agreed within 0.05 eV on a centre and 1 point on a share nine times in ten, but another choice of orbitals often changes a share by 10 to 60% of itself, and typically moves a centre by 0.1 eV, or by 0.3 for an early metal's d and 0.7 for a metal's p."}, "notes": ["Our DFT code projects the states on free atoms' orbitals, made orthogonal by Löwdin's method, and our own script averages over energy, so counts and shares are approximate.", "A shell's centre is the mean energy of the middle 80% of its filled states, over all its element's atoms, and its marks are the means around their 10% and 90% points. Its count includes its share of the bonds, so a formally empty shell has one too.", "In our tests against measurement (in arXiv:1505.05245 and arXiv:2007.11150), r²SCAN put the d states of Zn and Cd 1.6 to 3.2 eV too high.", "Energies are from the Fermi level, and states are counted down to −12 eV, or −17 for La 5d, Zn 3d and Al 3p. A shell may have gaps between its marks, so its centre is a mean and needn't be a level. Weight in a distant band can pull a mark far out, and the centre too.", "Densities of states are of both spins, and are converged to about 5%, except beside narrow peaks and in dips. Those at the Fermi level are averaged over about 0.1 eV, so beside a steep edge they take in its tail.", "The rest of the states lies in shells that aren't named, such as most elements' outer s, or in no orbital, as between the atoms. Most metals' empty p shells aren't projected on, so their neighbours' counts and shares take in part of that weight.", "The d shell of La is wide enough to take in part of the neighbours' states, so its weight in the filled states and at the Fermi level can be too high.", "The f shell of La is empty in the free atom, so its count is mixed in from other states, and its weight in the filled states and at the Fermi level depends much on the projection."], "structure": {"cell": {"a": 3.744, "c": 11.693}, "sites": [["La", "1a", 0, 0, 0], ["La", "2g", 0, 0, 0.3371], ["Zn", "1d", 0.5, 0.5, 0.5], ["Al", "2h", 0.5, 0.5, 0.1719]], "relaxed_in": "r²SCAN", "starting_structure": "a guess, made by putting other elements into a known structure and scaling its cell"}, "values": {"filled_shells": {"La 5d": {"electrons_per_atom": 2.4, "centre_eV": -1.71, "lower_mark_eV": -4.6, "upper_mark_eV": -0.3}, "La 4f": {"electrons_per_atom": 0.2, "centre_eV": -0.88, "lower_mark_eV": -3.1, "upper_mark_eV": -0.1}, "Zn 3d": {"electrons_per_atom": 9.9, "centre_eV": -7.19, "lower_mark_eV": -7.2, "upper_mark_eV": -7.1}, "Al 3p": {"electrons_per_atom": 1.9, "centre_eV": -1.36, "lower_mark_eV": -3.4, "upper_mark_eV": -0.3}}, "states_at_the_fermi_level_per_eV_per_atom": 0.69, "mean_states_per_eV_per_atom_in_ranges_from_the_fermi_level": {"−1.5 to 0 eV": 0.82, "−0.3 to 0 eV": 0.89, "0 to 0.3 eV": 0.59, "0 to 1.5 eV": 0.99}, "shares_at_the_fermi_level_percent": {"La 5d": 56, "Al 3p": 21, "La 4f": 8, "the rest": 14}, "states_at_the_fermi_level_per_eV_per_atom_of_its_element": {"La 5d": 0.78, "La 4f": 0.11, "Zn 3d": 0.014, "Al 3p": 0.44}}, "ground_state": {"method": "r²SCAN", "program": "our DFT code", "energy_above_hull_meV_per_atom": 58, "magnetic_order": "none"}, "notes_on_the_results": {"notes": ["Within 1.5 eV of the Fermi level the density of states, per eV and atom and averaged over about 0.1 eV, is highest (1.78) at +1.05 eV. Within 1.5 eV of the Fermi level it is lowest (0.23) at +0.45 eV."]}, "run_times": {"this_property": ["Our DFT code, r²SCAN single point with density of states (6 atoms, 300 k-points, 1,944-point k-mesh for the density of states): 31 s on 4 vCPUs (AMD EPYC)."]}}